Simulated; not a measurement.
{"fragment": "Rh(cyclo[CCH2CH2CHCHCH2CH2CH])Cp", "formula": "RhC13H16", "abbreviations": {"Cp": "cyclopentadienyl, C5H5"}, "face": "Rh(211)", "about": "Part of a network of reactions for the thermal atomic layer deposition of Rh on itself. The slab was cut from the crystal at rev-vdW-DF2's lattice (a = 3.811 Å), and is 8.4 Å thick, with its lowest 50% of atoms held. It has (111) terraces three atoms wide, between (100) steps. In rev-vdW-DF2's tests of this slab with Cl, CO and an adatom, a finer k-mesh than the energies' moved an energy of adsorption by up to 0.02 eV (1.3%), a wider cell (where the site was the same) by 0.006 eV (0.4%), and more held layers by 0.03 eV (1.7%), where the percentages are of those energies' mean size. The clean slab has no moment in rev-vdW-DF2, but r²SCAN+rVV10 has a magnetic state that is 2 meV an atom lower, which isn't used.", "method": "Plane-wave PAW DFT. rev-vdW-DF2 made the structures and vibrations, from starts that learned potentials proposed, and r²SCAN+rVV10, optB88-vdW and RPBE are single points on those structures. optB88-vdW is close kin to rev-vdW-DF2, so their agreement shows little, and RPBE has no dispersion, so it binds large fragments too weakly. A star marks what is adsorbed. Each fragment is alone in its cell on a clean face, where a film that grows is crowded and rough. Energies are electronic, with no zero-point energy unless they say so. The slab is Rh120, with its lowest 60 atoms held, in a cell of 1.78 nm² by 27.5 Å, with a dipole correction. Its k-mesh is 2×2 shifted for structures and 2×2 shifted for energies, which are extrapolated from a Gaussian smearing of 0.2 eV. Each energy had a search for lower electronic states. rev-vdW-DF2's also tested for a magnet, and the other methods have spin only where it found one. Free molecules and solids were relaxed in rev-vdW-DF2 too, in cells and meshes of their own, and each method has one cutoff for them and the slab. Atoms count as bonded within 1.22 times the sum of their covalent radii plus 0.1 Å, and hollows of different stacking aren't told apart. Wavenumbers are with the slab held still, so by the reduced mass the stretch of a bond to one of its atoms is too low, by up to about half where that atom is much the lighter.", "search": "The learned potential PET-MAD relaxed 112 starts, which were made by docking it at random sites. It then tried 96 changes to the lowest. Another learned potential relaxed 144 more starts. DFT relaxed 6 of the proposed structures. Its state came from none of those searches' starts, but from a second search or a saddle's descent.", "known_errors": ["Against 9 binding energies of H, O and small molecules on Ru, Rh and Ir, derived from measurements, the mean absolute error was 0.33 eV (29% of the mean size) in rev-vdW-DF2, 0.49 (43%) in r²SCAN+rVV10, 0.33 (29%) in optB88-vdW and 0.29 (25%) in RPBE. In rev-vdW-DF2, all of them were too strong. RPBE's error is mostly that of NH₃ and two alkanes, which it binds too weakly or not at all. In rev-vdW-DF2, 7 differences between them of over 0.2 eV (0.61 on average) were 25% off, and 100% had the right sign. So rev-vdW-DF2 missed our pass mark (0.2 eV and 25%, with differences under 50% off and 85% right in sign). Trends between faces are barely tested. No measured case had a halogen, a precursor or a large ligand, or was on Mo or a compound.", "In all 26 whole reactions that were checked against tabulated enthalpies (of metal halides, carbonyls and RuO₄), all four methods put the way from the gaseous precursor to the film too far uphill, by a mean 1.6 to 1.9 eV a molecule (47% to 57% of the mean size). Their spread doesn't show this error, and how it's shared among the steps is unknown.", "A random 75 early fragments were searched again, about three times as hard and from another seed. In rev-vdW-DF2 that found a state over 0.1 eV lower (3% of a mean formation energy) in 6 of them, by at most 0.8 eV. The larger ones among them had had about 50 to 65 starts on PET-MAD, where later ones have 112."], "first_starts_that_became_something_else_on_PET-MAD": {"Rh(cyclo[CCH2CH2CHCHCH2CH2CH])* + (Cp)*": 3, "Rh([CH]1[CH2][CH2][CH]2[CH][CH2][CH2][C]12)(Cp)*": 2, "Rh(cyclo[CCH2CH2CHCCH2CH2CH])(cyclo[CCHCHCHCH])* + 2 H*": 1, "Rh(cyclo[CCH2CH2CHCHCH2CH2CH])(cyclo[CCHCHCHCH])* + H*": 1, "others": 4}, "formation_energy_eV": {"reaction": "Rh(solid) + 13 CH4(g) → Rh(cyclo[CCH2CH2CHCHCH2CH2CH])(Cp)* + 18 H2(g)", "rev-vdW-DF2": 9.77, "r²SCAN+rVV10": 10.84, "optB88-vdW": 9.87, "RPBE": 14.64, "range": "4.87 eV, 43% of their mean size (1.07 eV without RPBE)", "signs": "agree"}, "in_rev-vdW-DF2": {"bonded": "Rh to 5 Rh; C to 1 Rh (×8)", "bonds_to_the_slab_Å": {"Rh1–Rh(s)": [2.55, 2.56, 2.59, 2.65, 2.68], "C2–Rh(s)": [2.17], "C4–Rh(s)": [2.19], "C6–Rh(s)": [2.23], "C10–Rh(s)": [2.25], "C12–Rh(s)": [2.09], "C13–Rh(s)": [2.16], "C21–Rh(s)": [2.18], "C23–Rh(s)": [2.14]}, "own_bonds_Å": {"C2–C4": 1.48, "C4–C6": 1.44, "Rh1–C8": 2.13, "C6–C8": 1.47, "C2–C10": 1.44, "C8–C10": 1.47, "Rh1–C12": 2.09, "C12–C13": 1.46, "C13–C15": 1.52, "C15–C18": 1.55, "C18–C21": 1.52, "C21–C23": 1.43, "C23–C25": 1.51, "C12–C28": 1.52, "C25–C28": 1.54}, "bader_charge_e": -0.24, "bader_charges_e": {"Rh1": 0.22, "C2": -0.09, "C4": -0.09, "C6": -0.09, "C8": -0.1, "C10": -0.09, "C12": -0.2, "C13": -0.12, "C15": 0.03, "C18": 0.05, "C21": -0.1, "C23": -0.1, "C25": 0.03, "C28": 0.04}, "work_function_eV": {"clean": 5.14, "with_it": 4.17}, "d_band_centre_of_the_bonded_atoms_when_clean_eV": -1.76, "largest_move_of_a_slab_atom_Å": 0.18, "wavenumbers_cm-1": "56 86 98 111 116 131 140 146 175 191 206 223 275 284 309 326 329 347 370 393 454 492 549 575 591 601 661 688 743 750 760 766 770 771 774 816 823 834 855 868 869 927 939 943 950 961 985 1005 1019 1021 1033 1097 1136 1148 1171 1184 1201 1223 1225 1253 1262 1268 1284 1307 1314 1328 1341 1347 1360 1397 1404 1418 1441 1449 2543 2821 2861 2872 2906 2910 2922 2946 2966 2984 3010 3064 3083 3092 3103 3109", "poses_and_their_eV_above_it_on_the_structures_mesh": [["Rh to 5 Rh; C to 1 Rh (×8)", 0.0], ["Rh to 5 Rh; C to 1 Rh (×5)", 1.3], ["Rh to 5 Rh; C to 1 Rh (×6); H to 1 Rh", 1.33], ["Rh to 3 Rh; C to 1 Rh (×5); H to 1 Rh", 1.64]], "structure_Å": "Rh1 0.00 0.00 0.73; C2 -2.96 -1.39 2.00; H3 -3.71 -2.16 2.15; C4 -3.28 0.06 2.00; H5 -4.30 0.42 2.12; C6 -2.10 0.78 2.37; H7 -2.09 1.80 2.76; C8 -1.01 -0.18 2.60; H9 -0.25 0.00 3.36; C10 -1.57 -1.51 2.38; H11 -1.12 -2.43 2.76; C12 1.68 1.04 1.40; C13 1.35 2.46 1.42; H14 0.29 2.67 1.16; C15 1.80 3.41 2.52; H16 1.61 4.43 2.14; H17 1.11 3.30 3.38; C18 3.24 3.34 3.06; H19 3.50 4.35 3.43; H20 3.25 2.69 3.96; C21 4.39 2.88 2.17; H22 5.23 3.58 2.14; C23 4.75 1.51 2.02; H24 5.83 1.30 1.95; C25 3.96 0.35 2.56; H26 4.25 -0.60 2.00; H27 4.31 0.11 3.58; C28 2.42 0.41 2.58; H29 2.07 -0.63 2.68; H30 2.09 0.93 3.50; Rh(s) -0.20 1.36 -1.44; Rh(s) 0.36 -1.35 -1.40; Rh(s) 2.21 0.46 -0.54; Rh(s) -2.43 0.90 0.17; Rh(s) -1.88 -1.82 0.16; Rh(s) 1.71 3.09 -0.62; Rh(s) 4.16 2.24 0.10"}, "doubts": ["Some of these results are doubtful; see the notes after them."], "notes_on_the_results": {"doubts": ["It has a ring that lies on the slab, and holds its Rh by only one carbon, so it's well on the way to splitting.", "In DFT 2 of its 6 starts didn't stay whole, and the lowest of those became Rh(cyclo[CCH2CH2CHCHCH2CH2CH])* + (Cp)*, so this minimum may be a high and short-lived one, whose energy is no guide to how strongly the face binds it."]}, "run_times": ["a search for a fragment's poses with the learned potential PET-MAD (150 atoms): 1,912 s on 16 vCPUs (AMD EPYC).", "relaxations with a learned potential, and not DFT (150 atoms): 28 s on one shared H100.", "rev-vdW-DF2 relaxation of a slab, 7 runs (120 to 150 atoms): 124 to 1,626 s each on 16 vCPUs (AMD EPYC, Intel Xeon).", "rev-vdW-DF2 single point on a slab, with a search for lower electronic states, 3 runs (120 to 150 atoms): 92 to 1,153 s each on 16 vCPUs (AMD EPYC, Intel Xeon).", "r²SCAN+rVV10 single point on a slab, with a search for lower electronic states, 2 runs (120 to 150 atoms): 231 to 398 s each on 16 vCPUs (AMD EPYC).", "optB88-vdW single point on a slab, with a search for lower electronic states, 2 runs (120 to 150 atoms): 107 to 150 s each on 16 vCPUs (AMD EPYC).", "RPBE single point on a slab, with a search for lower electronic states, 2 runs (120 to 150 atoms): 76 to 253 s each on 16 vCPUs (AMD EPYC, Intel Xeon).", "rev-vdW-DF2 force constants of an adsorbate by finite differences in the DFT code, 5 runs (150 atoms): 1,979 to 6,762 s each on 16 vCPUs (AMD EPYC, Intel Xeon)."]}